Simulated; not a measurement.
{"formula": "Ge0.976Hf0.024O2", "space_group": "P4_2/mnm", "property": "random alloy", "of": {"alloy": "Ge1-xHfxO2", "x": 0.024}, "method": {"name": "r²SCAN on a special quasirandom cell of 126 atoms, at 0 K and without the entropy of mixing; the gap is HSE06's without spin–orbit coupling, self-consistent on one k-point, plus what a dense mesh adds in the end members, and with degenerate band edges averaged", "program": "The DFT code, and icet 4.0 for the arrangement", "known_error": "In our tests on 31 oxides and halides of Zn, Cd, Ga, In, Ge, Sn or Sb, HSE06's gap was nearly always narrower than the measured one, by 0.55 eV on average."}, "notes": ["In our tests two codes' mixing energies differed by up to 1.3 meV per atom, which here would be 0.17 eV in the interaction parameter.", "The cell holds a single Hf atom, so it shows an isolated impurity and no clusters.", "The distances are means over each shared site's 6 nearest atoms.", "Our list of phases has no other structure of this formula, so none was compared."], "structure": {"cell": {"a": 4.422, "c": 2.88}, "sites": [[{"Ge": 0.976, "Hf": 0.024}, "2a", 0, 0, 0], ["O", "4f", 0.306, 0.306, 0]], "relaxed_in": "r²SCAN", "starting_structure": "one between the relaxed GeO2 and HfO2, both begun in the structure of GeO2, which is a measured one from the Crystallography Open Database"}, "values": {"band_gap_eV": 3.74, "band_gap_with_spin_orbit_eV": 3.74, "gap_type": "direct", "valence_top_at": "Γ", "conduction_bottom_at": "Γ", "bowing_at_this_x_eV": 2.0, "end_members_gaps_in_this_structure_eV": {"GeO2": 3.74, "HfO2": 5.63}, "mixing_energy_meV_per_atom": 8.9, "interaction_parameter_eV_per_shared_site": 1.145, "formation_energy_eV_per_atom": -1.855, "density_g_per_cm3": 6.32, "volume_Å3_per_atom": 9.38, "volume_above_vegards_law_percent": 0.1, "mean_nearest_neighbour_distances_Å": {"Ge–O": 1.89, "Hf–O": 2.03}}, "ground_state": {"method": "r²SCAN", "program": "dft", "energy_above_hull_meV_per_atom": 11}, "notes_on_the_results": {"notes": ["The structure is the supercell's average, in GeO2's symmetry, and the atoms lie up to 0.16 Å from its sites. A learned potential took the relaxation's first steps, and DFT finished it.", "The formation energy is relative to diamond Ge, hcp Hf and O₂ molecules."]}, "run_times": {"this_property": ["r²SCAN single point, 7 runs (6 atoms): from 5 s (648 k-points) to 7 s (168 k-points) on 4 vCPUs (AMD EPYC), summing to 43 s.", "r²SCAN relaxation, 4 runs (6 atoms): from 4 s (72 k-points, 2 steps) to 7 s (175 k-points, 7 steps) on 4 vCPUs (AMD EPYC), summing to 23 s.", "r²SCAN relaxation (126 atoms, 2×2×2 k-mesh, 4 steps): 62 s on 16 vCPUs (AMD EPYC).", "r²SCAN single point with band energies, 6 runs (6 atoms): from 4 s (160 k-points, bands at 3 k-points) to 6 s (175 k-points, bands at 93 k-points) on 4 vCPUs (AMD EPYC), summing to 29 s.", "r²SCAN single point with band energies (126 atoms, 1 k-point, bands at 1 k-point): 20 s on 16 vCPUs (AMD EPYC).", "The learned potential PET-MAD, first guess at the structure, which DFT may not use (6 atoms): 17 s on 4 vCPUs (AMD EPYC).", "The learned potential PET-MAD, relaxations of the shaken end members, with the choice of their supercell (126 atoms): 28 s on 4 vCPUs (Intel Xeon).", "HSE06 single point with band energies, 4 runs (6 atoms, bands at 5 k-points): from 7 s to 12 s (both of those: 21 k-points) on 16 vCPUs (AMD EPYC), summing to 43 s.", "icet and the learned potential PET-MAD, search for a special quasirandom structure, and its relaxation to start DFT from (126 atoms): 27 s on 4 vCPUs (Intel Xeon).", "r²SCAN+SOC single point with band energies, 2 runs (6 atoms, 21 k-points, bands at 5 k-points): 6 to 8 s each on 4 vCPUs (AMD EPYC).", "HSE06 single point with unfolded bands (126 atoms, 1 k-point, bands at 1 k-point): 11 min on 16 vCPUs (AMD EPYC).", "Together these used 3.7 vCPU-hours.", "Its runs, timed or not, include those on its pure end members."]}}